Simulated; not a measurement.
{"formula": "As2Se3", "space_group": "Pnma", "property": "surface energy and band edges", "of": {"face": "(1 0 1)", "termination": "Se, with Se at 1.49 Å beneath it as cut"}, "method": {"name": "r²SCAN+rVV10 on a slab, with HSE06 for the band edges that are marked so", "program": "dft", "known_error": "In our tests on ten faces, ionisation energies were on average 0.4 eV off in HSE06 and 0.8 in r²SCAN, and up to 1.1 and 1.7 too low (MgO), and seven faces' affinities 0.3 and 0.4 eV off on average, and up to 0.9 and 1.2; the surface energy is untested."}, "notes": ["The band edges are the crystal's own, and leave out the face's states in the gap.", "Layers, chains or molecules can stay where the learned potential left them, with forces under the limit, so the outer atoms' moves are unsure.", "The cut isn't flat, but goes round some atoms.", "The cut breaks no bond between nearest neighbours.", "The slab is bare and stoichiometric. A learned potential (PET-OMat) chose its cut and starting positions, from which r²SCAN+rVV10 relaxed it, with its middle held. A reconstruction may have been missed."], "caution": "The crystal's structure or ground state is in some doubt; see the notes after the results.", "values": {"surface_energy_J_per_m2": 0.22, "ionisation_energy_eV": 5.71, "electron_affinity_eV": 4.81, "ionisation_energy_hse06_eV": 5.9, "electron_affinity_hse06_eV": 4.62, "gap_at_face_eV": 0.76, "filled_surface_states_above_valence_top_eV": 0.14, "tensile_surface_stress_averaged_over_directions_N_per_m": 0.3, "outer_atoms_move_out_from_slab_middle_A": {"Se": -0.38}}, "structure": {"cell": {"a": 11.735, "b": 3.711, "c": 11.447}, "sites": [["As", "4c", 0.0521, 0.25, 0.1738], ["As", "4c", 0.3696, 0.25, 0.9599], ["Se", "4c", 0.0564, 0.25, 0.6239], ["Se", "4c", 0.2081, 0.25, 0.313], ["Se", "4c", 0.3675, 0.25, 0.5557]], "relaxed_in": "r²SCAN+rVV10", "starting_structure": "a calculated one from the Open Quantum Materials Database", "slab": {"atoms": 60, "thickness_A": 24.6, "surface_cell": {"a": 3.71, "b": 16.39, "gamma": 90.0}}}, "ground_state": {"method": "r²SCAN+rVV10", "program": "dft", "energy_above_hull_meV_per_atom": 34, "magnetic_order": "none"}, "notes_on_the_results": {"notes": ["The remaining notes are on the crystal's structure and ground state.", "The crystal lies 34 meV per atom above another structure of this formula, a measured one (COD 9011471) in space group P2_1/c, whose strongest bonds, judged by their lengths, form layers.", "At its size, the gap in r²SCAN+rVV10 is typically 20 to 40% too narrow, by our tests, and can be under half the real one."]}, "run_times": {"this_property": ["The learned potential PET-OMat, first guess at the structure, which DFT may not use (20 atoms): 10 s on 4 vCPUs (AMD EPYC).", "The learned potential PET-OMat, screening and relaxations of candidate slabs, 4 runs: from 64 s (at most 128 atoms, 1 face) to 15 min (at most 128 atoms, 13 faces) on 16 vCPUs (AMD EPYC), summing to 23 min.", "r²SCAN+rVV10 relaxation in a fixed cell, 6 runs (cell with vacuum): from 15 s (20 atoms, 12 k-points, 6 steps) to 3.5 min (60 atoms, 6 k-points, 10 steps) on 16 vCPUs, summing to 10 min.", "r²SCAN+rVV10 single point, 2 runs (20 atoms, cell with vacuum): 30 s (10 k-points) and 47 s (24 k-points) on 4 vCPUs (Intel Xeon).", "r²SCAN+rVV10 single point, 10 runs: from 11 s (20 atoms, 80 k-points) to 2.3 min (60 atoms, 16 k-points, cell with vacuum) on 16 vCPUs, summing to 7.7 min.", "r²SCAN+rVV10 single point with band energies, 3 runs (cell with vacuum): from 1.7 min (40 atoms, 24 k-points, bands at 21 k-points) to 2.5 min (80 atoms, 16 k-points, bands at 15 k-points) on 16 vCPUs, summing to 6.1 min.", "r²SCAN+rVV10 single point with band energies, 2 runs (20 atoms, bands at 1 k-point): 29 s (32 k-points) and 36 s (48 k-points) on 4 vCPUs (Intel Xeon).", "HSE06 single point with band energies (20 atoms, 32 k-points, bands at 4 k-points): 58 s on 32 vCPUs (AMD EPYC).", "HSE06 single point, 3 runs (cell with vacuum): from 48 s (20 atoms, 10 k-points) to 9.2 min (60 atoms, 5 k-points) on 16 vCPUs, summing to 13 min.", "Together these used 17 vCPU-hours.", "These runs were for 3 cuts of its faces together."]}}